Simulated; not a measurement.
{"formula": "Ni3Rh", "space_group": "C2/m", "property": "magnetocrystalline anisotropy and orbital moments", "method": {"name": "r²SCAN with spin–orbit coupling, in the projected form, by second variation, summed by tetrahedra, without the spins' canting", "program": "dft", "known_error": "On 20 ferromagnetic metals in our tests, given their measured structures and orders, it had the measured easy direction for 16 and the anisotropy constant within a factor of two for 10, but another order can reverse its sign. r²SCAN has no unique form for spins that can tilt. On 60 random magnets with small cells, in the DFT code but with smearing, older PAW data and coarser k-meshes, the spin–orbit part in its multicollinear form, which we trust less, differed from the projected form's by a median of 21%, and had the other sign for 6."}, "notes": ["The anisotropy field is 2K/M, the magnetic hardness is √(K/μ₀M²), and the bound on the energy product is for a coercivity as large as that field.", "The anisotropy is for 0 K, and includes the dipolar energy. We haven't tested the orbital moments against measurements.", "An element's sites are numbered as they come in the structure.", "The remaining notes are on the crystal's structure and ground state.", "r²SCAN can give a metal moments that are too large, or that the real one lacks, and can choose the wrong order."], "caution": "The crystal's structure or ground state is in some doubt; see the notes after the results.", "structure": {"cell": {"a": 8.384, "b": 2.563, "c": 4.367, "beta": 100.49}, "sites": [["Ni", "2a", 0, 0, 0], ["Ni", "4i", 0.252, 0, 0.7569], ["Rh", "2d", 0, 0.5, 0.5]], "relaxed_in": "r²SCAN", "starting_structure": "a calculated one from the Alexandria database"}, "values": {"anisotropy_constant_MJ_per_m3": 0.6, "anisotropy_energy_meV_per_magnetic_atom": 0.043, "easy_axis": "[0.21 0 1]", "hard_axis": "b", "direction_is_clear_of_the_k_point_error": true, "anisotropy_field_T": 1.9, "magnetic_hardness_parameter": 1.07, "bound_on_the_energy_product_kJ_per_m3": 130, "spin_magnetisation_T": 0.81, "orbital_moments_μB": {"spins along [0.21 0 1]": {"Ni1": 0.059, "Ni2": 0.061, "Rh": 0.052}, "spins along [1 0 −0.45]": {"Ni1": 0.049, "Ni2": 0.06, "Rh": 0.053}}}, "ground_state": {"method": "r²SCAN", "program": "dft", "energy_above_hull_meV_per_atom": 17, "magnetic_order": "ferromagnetic"}, "notes_on_the_results": {"notes": ["Spin–orbit coupling is added to the collinear state by second variation. In r²SCAN the spin moments within atomic spheres are Ni1 0.82, Ni2 0.92, Rh 0.80 μB. The magnetic atoms are taken to be those of Ni1, Ni2 and Rh.", "The easiest direction is [0.21 0 1]. Spins along [1 0 −0.45] cost 0.043 meV per magnetic atom more, and along b, the hardest, 0.165. The barrier between the first two is K = 0.60 MJ/m³, to within about 0.05 from the k-points and how they are summed.", "In meV per magnetic atom, the energy along [1 0 −0.45] less that along [0.21 0 1] is made of +0.0359 from spin–orbit coupling in second variation with smearing, +0.0070 from removing the smearing and +0.0000 from the dipolar fields between the atoms (without a sample's shape). Half the change in each element's spin–orbit energy is Ni +0.0678, Rh −0.0329. That splits what two elements cause together equally between them, and would add up to the first part if second order were exact.", "Orbital moments are means over a site's atoms, projected on orthogonalised (Löwdin) atomic orbitals, in second variation, and positive where parallel to the atom's spin.", "The dipolar part is summed over the spin density of the run without spin–orbit coupling. It leaves out each atom's field on itself, taking an atom to be all the points that lie nearest to it.", "In its projected form, r²SCAN sees the spin density only along the direction that is being tested, so a tilt of the spins away from that direction has no exchange field. Symmetry lets the spins cant when they lie along some of these directions. The projected form leaves out the energy of that canting, which can exceed the whole anisotropy, and reverse its sign.", "The finest k-mesh has 26,244 points. The directions' energies are summed on it by tetrahedra, which have no smearing but converge more slowly with the k-mesh. The density, the spin and orbital moments and the elements' shares have a Gaussian smearing of 0.1 eV. The PAW data and the cutoff, of 528 eV, are the defaults of the DFT code.", "The remaining notes are on the crystal's structure and ground state.", "Another structure of this formula, one built by analogy with a form of RhPt₃, in space group I4/mmm, lies 15 meV per atom below the crystal.", "The ground state leaves out spin–orbit coupling, which is strong on Rh, and can change or remove the moments, and with them the order and any gap."]}, "run_times": {"this_property": ["r²SCAN single point (4 atoms, 972 k-points, spin-polarised): 23 s on 4 vCPUs (Intel Xeon).", "NumPy and SciPy, dipolar sum over the spin density: 2 s on 4 vCPUs (Intel Xeon).", "r²SCAN single point with force-theorem magnetic anisotropy, continued from the converged state, 2 runs (4 atoms, 972 k-points, spin-polarised): 4.1 min (7,776-point k-mesh for the non-self-consistent bands) and 11 min (26,244-point k-mesh for the non-self-consistent bands) on 4 vCPUs (Intel Xeon).", "Together these used 60 vCPU-minutes."]}}